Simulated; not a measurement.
{"title": "Diffusion of La through ZrN, by Zr vacancies", "series": ["Guests in ZrN, on the Zr site", "La in conducting nitrides, on a metal's site"], "method": "Plane-wave PAW DFT in our DFT code, in a neutral periodic cell of the ideal crystal, of fixed size, at 0 K, with no zero-point energy or spin–orbit coupling. The learned potential PET-OMat-S 1.0 proposed starting structures, and gives none of the values. r²SCAN relaxed them with quicker settings: a 2×2×2 k-mesh, a smearing of 0.2 eV, coarser grids, larger cores for a host's late metals, and plane waves that fade out around 390 eV. r²SCAN's energies are single points at those structures, on a 6×6×6 mesh (interpolated from a coarser one) with that cutoff at 510 eV and a search for lower electronic and magnetic states, and are extrapolated from a smearing of 0.1 eV to none. PBEsol, RPBE and optB86b-vdW gave single points on the coarse mesh, with spin only where r²SCAN has moments and with those structures stretched to each one's own lattice, and take r²SCAN's correction for the mesh.", "search": "The potential found 3 forms and tried 27 paths between them. r²SCAN then made 4 relaxations, screened the saddles that could matter by single points, and made 4 climbing-image elastic bands, from bent starts. No saddle's vibrations were calculated. The search allows one vacancy, within 5.9 Å of the guest, and at most one host atom on a wrong site, so it leaves out clusters of vacancies. This is diffusion through the perfect lattice, while in a real film grain boundaries are often much faster.", "definitions": "The migration barrier is the highest saddle of the lowest path found on which the guest can travel without end, over the defect's lowest form. The pair has to travel as a whole, so the vacancy must also get round the guest, or leave it and come back. A binding energy is positive where the two attract. The activation energies are the highest saddle over the lone guest on its site, with and without the cost of making the vacancy, and hold at low temperature while few guests are paired. But where a vacancy costs less than the binding energy, most guests on these sites are paired in equilibrium, so the one with equilibrium vacancies counts from the pair, and equals the migration barrier. Clusters aren't allowed for. A guest that prefers another sort of site has to pay that difference too. A removed host atom goes to a reservoir at either of two limits. Each is where the host meets that pure element (hexagonal close-packed Zr; N₂ gas) or, if that comes first, where the other element's vacancies cost nothing. Each method has its own limits, which are named as in r²SCAN. These are outer bounds, which ignore antisites, the host's other compounds and any that the guest would form. A relaxation volume is by how much the defect would swell a free crystal, and directions are on the conventional cell's three axes.", "known_errors": "Against measurements, the main method's activation energies with equilibrium vacancies, taken at a pure element's chemical potential or midway between the two and not at these records' narrower limits, were 51% off on average (2.25 eV, and at worst 101% too high, for Mo in MoSi₂) for 10 cases in TiC, ZrC, NbC, NiAl, MoSi₂, TiSi₂, CoSi₂ and TiN, and 9 were too high. That misses our mark for the values. The other functionals erred alike. The cell's size and the search's limits explain a part. The rest, which wasn't tested, is probably that real samples are off stoichiometry, and diffuse by clusters of defects or along boundaries. So diffusion in a real film may be many decades faster. The barrier wasn't checked apart from the other terms. In tests, a final mesh 1.6 times as dense moved 9 barriers by 0.01 eV on average (0.4% of their size, and 0.03 eV at most), and 21 vacancies' formation energies by 0.03 eV on average (1.4% of their size, and 0.13 eV at most). Cells of twice the size moved 14 barriers by 0.09 eV on average (3.0% of their size, and 0.39 eV at most), and 12 vacancies' formation energies by 0.07 eV on average (2.3% of their size, and 0.29 eV at most). VASP in our DFT code's place moved 7 barriers by 0.01 eV on average (0.3% of their size, and 0.02 eV at most), and 4 vacancies' formation energies by 0.01 eV on average (0.3% of their size, and 0.02 eV at most). The search can miss a lower path or form. Of 53 routes that a test searched again, twice as hard and with other potentials, 4 ended with a saddle or a resting form over 0.1 eV lower, and 2 with one that much higher, by up to 23% of the barrier. Binding energies are less sure in proportion. The denser mesh moved 7 of them by 0.03 eV on average (9% of their size, and 0.06 eV at most), and the larger cells moved 10 by 0.04 eV (10%, and 0.14 eV at most).", "host": {"name": "ZrN", "structure": "rock salt", "space_group": "Fm-3m (225)", "r²SCAN lattice constants, Å": [4.586, 4.586, 4.586], "r²SCAN bulk modulus, GPa": 262, "supercell": "128 sites, at least 12.97 Å from their images", "formation energy, eV per atom": {"r²SCAN": -1.94, "PBEsol": -1.94, "RPBE": -1.54, "optB86b-vdW": -1.95}, "r²SCAN mean Bader charges, e": {"Zr": 1.98, "N": -1.98}, "r²SCAN chemical potentials, in eV from the pure elements'": {"Zr-rich (where N vacancies cost nothing)": {"Zr": -0.4, "N": -3.48}, "N-rich (where Zr vacancies cost nothing)": {"Zr": -2.62, "N": -1.26}}}, "values": {"migration barrier, eV": {"r²SCAN": 4.19, "PBEsol": 4.34, "RPBE": 3.9, "optB86b-vdW": 4.25}, "vacancy's formation energy, eV": {"against pure Zr": {"r²SCAN": 2.62, "PBEsol": 3.44, "RPBE": 2.42, "optB86b-vdW": 3.21}, "Zr-rich (where N vacancies cost nothing)": {"r²SCAN": 2.22, "PBEsol": 2.97, "RPBE": 1.97, "optB86b-vdW": 2.82}, "N-rich (where Zr vacancies cost nothing)": {"r²SCAN": 0.0, "PBEsol": 0.0, "RPBE": 0.0, "optB86b-vdW": 0.0}}, "activation energy with equilibrium vacancies, eV": {"Zr-rich (where N vacancies cost nothing)": {"r²SCAN": 6.35, "PBEsol": 7.27, "RPBE": 5.83, "optB86b-vdW": 7.02}, "N-rich (where Zr vacancies cost nothing)": {"r²SCAN": 4.19, "PBEsol": 4.34, "RPBE": 3.9, "optB86b-vdW": 4.25}}, "binding energy of the lowest pair, eV": {"r²SCAN": 0.05, "PBEsol": 0.04, "RPBE": 0.05, "optB86b-vdW": 0.04}, "activation energy at a fixed concentration of vacancies, eV": {"r²SCAN": 4.14, "PBEsol": 4.3, "RPBE": 3.86, "optB86b-vdW": 4.2}, "r²SCAN binding energy of a pair 5.62 Å apart, eV": 0.05, "the path's highest hop that moves the guest": {"in which": "the guest moves 3.02 Å", "its top over the lowest pair, eV": {"r²SCAN": 3.2, "PBEsol": 3.29, "RPBE": 3.05, "optB86b-vdW": 3.23}}, "directions": "That barrier is for travel in all three dimensions.", "agreement": "r²SCAN, PBEsol, RPBE and optB86b-vdW put the migration barrier from 3.90 to 4.34 eV, a spread of 11% of r²SCAN's value."}, "rates": {"about": "Each is log₁₀ of a rate in s⁻¹, as ν exp(−E/kT) with that functional's energy. ν is 4.9 THz, the frequency in a sine-shaped well of the limiting hop's r²SCAN height, length and mass. That leaves out the entropy and the number of equivalent hops, which can add two or more decades, and an error of 0.1 eV is 0.75 decades at 400 °C.", "one pair's passages over the highest saddle": {"100 °C": {"r²SCAN": -43.9, "PBEsol": -46.0, "RPBE": -40.0, "optB86b-vdW": -44.7}, "400 °C": {"r²SCAN": -18.7, "PBEsol": -19.8, "RPBE": -16.5, "optB86b-vdW": -19.1}, "800 °C": {"r²SCAN": -7.0, "PBEsol": -7.7, "RPBE": -5.6, "optB86b-vdW": -7.3}}}, "the lowest form, in r²SCAN": {"form": "The guest is on a site of Zr, 0.01 Å from its centre. Empty site: Zr (5.6 Å from the guest).", "guest's nearest atoms' distances, Å": {"N": [2.44, 2.44, 2.44, 2.45, 2.45, 2.45]}, "guest's Bader charge, e": 1.45, "guest's Bader volume, Å³": 16.7, "guest's moment, μB": 0.0, "relaxation volume, Å³": 7.5, "atoms around the guest (x y z from it, Å)": "N 0.01 0.01 2.44; N 2.44 0.00 0.01; N 0.00 2.44 0.01; N -2.45 0.00 -0.01; N 0.00 -2.45 -0.01; N -0.01 -0.01 -2.45; Zr 2.31 2.31 -0.07; Zr 0.00 2.31 -2.31; Zr -2.31 0.00 2.31; Zr 2.31 0.00 -2.31; Zr -2.32 2.31 -0.01; Zr 0.01 -2.31 2.31; Zr 2.31 -2.32 -0.01; Zr -2.32 -2.32 -0.01; Zr -2.32 0.01 -2.33; Zr 0.01 -2.32 -2.33; Zr 0.05 2.31 2.36; Zr 2.31 0.05 2.36"}, "the highest saddle, in r²SCAN": {"on a hop in which": "an atom of Zr moves 3.08 Å", "that atom's nearest atoms' distances, Å": {"N": [2.02, 2.02, 2.23, 2.35]}, "guest's nearest atoms' distances, Å": {"N": [2.4, 2.45, 2.46, 2.46, 2.49, 2.5]}, "guest's Bader charge, e": 1.51, "guest's Bader volume, Å³": 17.0, "guest's moment, μB": 0.0, "relaxation volume, Å³": 15.2, "atoms around the guest (x y z from it, Å)": "N -0.01 2.38 -0.24; N 2.45 -0.08 -0.14; N -2.45 -0.06 -0.09; N 0.06 -0.01 2.46; N -0.01 -2.49 -0.10; N -0.03 -0.07 -2.50; Zr -2.31 2.25 -0.06; Zr 2.44 -0.25 2.10; Zr -2.33 -0.03 2.23; Zr 2.30 2.26 -0.18; Zr -0.02 -2.37 2.22; Zr -2.32 -2.37 -0.09; Zr -0.02 2.23 -2.45; Zr 2.29 -0.08 -2.40; Zr 2.30 -2.40 -0.12; Zr -2.33 -0.06 -2.41; Zr -0.01 -2.38 -2.40"}, "path": {"about": "Energies here are r²SCAN's with the quicker settings, over form A, which is the lowest with the final ones. These hops can be repeated without end, and each round advances the guest by 1.62 Å along [1 -1 0] on average.", "forms": {"A": {"energy, eV": 0.0, "form": "The guest is on a site of Zr, 0.01 Å from its centre. Empty site: Zr (5.6 Å from the guest)."}, "B": {"energy, eV": 0.04, "form": "The guest is on a site of Zr, 0.11 Å from its centre. Empty site: Zr (3.1 Å from the guest)."}}, "hops": [{"from": "A", "to": "B", "in which": "an atom of Zr moves 3.08 Å", "top, eV": 4.28}, {"from": "B", "to": "B", "in which": "the guest moves 3.02 Å", "top, eV": 3.29}, {"from": "B", "to": "A", "in which": "an atom of Zr moves 3.08 Å", "top, eV": 4.28}]}, "run_times": ["r²SCAN relaxation of the perfect supercell, in our DFT code (128 atoms): 57 s on 16 vCPUs (AMD EPYC).", "r²SCAN single points at the full cutoff, on the fine mesh with a search for lower electronic states, and on the coarse mesh, in our DFT code, 2 runs (127 to 128 atoms): 792 to 1,172 s each on 16 vCPUs (AMD EPYC, Intel Xeon).", "single points in PBEsol, RPBE, optB86b-vdW, in our DFT code, 2 runs (127 to 128 atoms): 121 to 134 s each on 8 vCPUs (AMD EPYC).", "relaxations of a reference crystal or molecule in each functional, in our DFT code, 8 runs (2 to 4 atoms): 6 to 32 s each on 8 vCPUs (AMD EPYC).", "a search for forms and paths with the learned potential PET-OMat-S 1.0, which only proposes structures (127 atoms): 339 s on 8 vCPUs (AMD EPYC).", "a stretch of the search for the lowest path, which is many r²SCAN relaxations and elastic bands, in our DFT code (127 atoms): 95 s on one H100.", "r²SCAN single points at the full cutoff, on the fine mesh with a search for lower electronic states, and on the coarse mesh, in our DFT code, 5 runs (127 to 128 atoms): 33 to 40 s each on one H100.", "single points in PBEsol, RPBE, optB86b-vdW, in our DFT code, 2 runs (127 to 128 atoms): 15 to 31 s each on one H100.", "a search for single sites' forms with the learned potential PET-OMat-S 1.0, which only proposes structures, 2 runs (127 to 128 atoms): 45 to 369 s each on 4 vCPUs (AMD EPYC, Intel Xeon).", "r²SCAN relaxations of one site, in our DFT code, 2 runs (127 to 128 atoms): 60 to 84 s each on 8 vCPUs (AMD EPYC, AMD EPYC 9755)."]}